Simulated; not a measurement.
{"formula": "Ba9Ta2(N3)N9", "space_group": "P-1", "property": "refractive index and optical absorption", "method": {"name": "r²SCAN by independent particles, moved to HSE06's gap, without excitons, local fields, phonons or spin–orbit coupling", "program": "dft", "known_error": "In our tests on 54 crystals with direct gaps over 1.2 eV, it missed the refractive index measured below the gap by 3% on average, while Abbe numbers were about a quarter too high, and absorption near the edge was often only half the measured."}, "notes": ["The onsets share the error of HSE06's gap. In our tests on 150 semiconductors to which it gave 1 to 4 eV, HSE06 missed the measured gap by 0.3 eV on average, and was up to about 1 eV too narrow in ionic ones.", "Coordinates of k are in the reciprocal axes of the conventional cell.", "The remaining notes are on the crystal's structure and ground state.", "r²SCAN makes azides too stable beside N₂. So an azide can seem stable though the real one would release energy by giving off N₂.", "The gap in r²SCAN is typically 20 to 30% too narrow, by our tests."], "structure": {"cell": {"a": 8.075, "b": 9.689, "c": 12.735, "alpha": 76.99, "beta": 85.94, "gamma": 88.34}, "sites": [["Ba", "2i", 0.0118, 0.1652, 0.0863], ["Ba", "2i", 0.031, 0.8775, 0.3741], ["Ba", "2i", 0.0438, 0.5752, 0.2358], ["Ba", "2i", 0.2329, 0.8007, 0.6499], ["Ba", "2i", 0.2446, 0.4813, 0.4991], ["Ba", "2i", 0.3274, 0.9105, 0.1209], ["Ba", "2i", 0.4765, 0.2449, 0.1249], ["Ba", "2i", 0.4878, 0.4374, 0.7653], ["Ba", "2i", 0.4916, 0.1196, 0.6097], ["Ta", "2i", 0.2285, 0.1389, 0.84], ["Ta", "2i", 0.2375, 0.197, 0.3783], ["N", "2i", 0.0056, 0.8635, 0.116], ["N", "2i", 0.0491, 0.3227, 0.4084], ["N", "2i", 0.1787, 0.5739, 0.8868], ["N", "2i", 0.2281, 0.1216, 0.2469], ["N", "2i", 0.2319, 0.5524, 0.9728], ["N", "2i", 0.2368, 0.0305, 0.497], ["N", "2i", 0.2521, 0.2936, 0.7111], ["N", "2i", 0.2856, 0.69, 0.324], ["N", "2i", 0.2901, 0.535, 0.0572], ["N", "2i", 0.2927, 0.9559, 0.8038], ["N", "2i", 0.3569, 0.177, 0.9555], ["N", "2i", 0.4447, 0.2985, 0.378]], "relaxed_in": "r²SCAN", "starting_structure": "a calculated one from the Alexandria database"}, "values": {"refractive_index_at_long_wavelengths": 2.38, "electronic_permittivity": 5.65, "refractive_index_at_589_nm": 2.63, "refractive_index_at_589_nm_by_polarisation": {"at 33° from b": 2.51, "at 19° from a": 2.63, "at 18° from c": 2.74}, "birefringence_at_long_wavelengths": 0.126, "birefringence_at_589_nm": 0.224, "abbe_number": null, "onset_of_direct_absorption_at_1_per_μm_eV": 2.32, "onset_above_band_gap_eV": 0.11, "onset_of_direct_absorption_at_10_per_μm_eV": 2.5, "direct_absorption_at_589_nm_per_μm": 0, "efficiency_of_an_ideal_solar_cell_0.5_μm_thick_by_direct_absorption_percent": 16.1}, "ground_state": {"method": "r²SCAN", "program": "dft", "energy_above_hull_meV_per_atom": 44, "magnetic_order": "none"}, "notes_on_the_results": {"notes": ["Every transition is moved up by 0.69 eV, which makes the least direct gap 2.23 eV, as in HSE06. The band gap in HSE06 is 2.21 eV, and without phonons nothing is absorbed between the two.", "The transition across r²SCAN's least direct gap, at a point near k = (0.07, 0.29, 0.33), is weak: its Kane energy 2|p|²/m is 0.03 eV, as a mean over polarisations. The first transition at that point whose mean Kane energy is 1 eV or more lies 2.37 eV higher.", "Some polarisation reaches 1 per μm at 2.24 eV, and at 2.35 eV all of them do, a spread of 0.11 eV. The first polarisation lies at 27° from a and the last at 36° from a, 63° apart. In between, the strongest absorption falls back to 1.5 per μm, at 2.31 eV.", "Up to 9 eV, the mean ε₂, smoothed by 0.1 eV, has peaks of 2.2 at 2.6 eV and 9.1 at 6.4 eV.", "The mean index rises by 0.2257 from 656 to 486 nm, for an Abbe number of 7.2, which doesn't count, since the crystal absorbs at or near those wavelengths.", "Sunlight (AM1.5G) offers 10.5 mA/cm² above the band gap of 2.21 eV, of which a film 500 nm thick on a mirror, with no reflection at its front, absorbs 9.2. With only the radiative loss of a perfect absorber with that gap, a film's efficiency would be 16.1%."]}, "run_times": {"this_property": ["HSE06 single point with band energies (46 atoms, 6 k-points, bands at 9 k-points): 94 s on 32 vCPUs (Intel Xeon).", "r²SCAN single point with independent-particle optics (46 atoms, 18 k-points, 469 bands, k·p interpolation between the k-points): 69 s on 16 vCPUs (AMD EPYC).", "r²SCAN single point with independent-particle optics (46 atoms, 18 k-points, 1 k-point for the optics, 184 empty bands): 48 s on 16 vCPUs (AMD EPYC).", "Together these used 81 vCPU-minutes."]}}